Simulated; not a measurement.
{"formula": "Mg5Ag2", "space_group": "Ibam", "property": "orbital make-up of the electronic states", "method": {"name": "r²SCAN, with Löwdin's projections of the states", "program": "our DFT code", "known_error": "In our tests on 61 crystals, our DFT code and VASP agreed within 0.05 eV on a centre and 1 point on a share nine times in ten, but another choice of orbitals often changes a share by 10 to 60% of itself, and typically moves a centre by 0.1 eV, or by 0.3 for an early metal's d and 0.7 for a metal's p."}, "notes": ["Our DFT code projects the states on free atoms' orbitals, made orthogonal by Löwdin's method, and our own script averages over energy, so counts and shares are approximate.", "A shell's centre is the mean energy of the middle 80% of its filled states, over all its element's atoms, and its marks are the means around their 10% and 90% points. Its count includes its share of the bonds, so a formally empty shell has one too.", "Energies are from the Fermi level, and states are counted down to −12 eV. A shell may have gaps between its marks, so its centre is a mean and needn't be a level. Weight in a distant band can pull a mark far out, and the centre too.", "Densities of states are of both spins, and are converged to about 5%, except beside narrow peaks and in dips. Those at the Fermi level are averaged over about 0.1 eV, so beside a steep edge they take in its tail."], "caution": "Some of these results are doubtful; see the notes after them.", "values": {"filled_shells": {"Ag 4d": {"electrons_per_atom": 9.9, "centre_eV": -5.43, "lower_mark_eV": -5.7, "upper_mark_eV": -5.1}}, "states_at_the_fermi_level_per_eV_per_atom": 0.35, "mean_states_per_eV_per_atom_in_ranges_from_the_fermi_level": {"−1.5 to 0 eV": 0.35, "−0.3 to 0 eV": 0.37, "0 to 0.3 eV": 0.33, "0 to 1.5 eV": 0.32}, "shares_at_the_fermi_level_percent": {"Ag 4d": 2, "the rest": 98}, "states_at_the_fermi_level_per_eV_per_atom_of_its_element": {"Ag 4d": 0.023}}, "structure": {"cell": {"a": 7.053, "b": 13.397, "c": 5.999}, "sites": [["Mg", "4a", 0, 0, 0.25], ["Mg", "8g", 0, 0.2326, 0.25], ["Mg", "8j", 0.1578, 0.4145, 0], ["Ag", "8j", 0.2327, 0.6233, 0]], "relaxed_in": "r²SCAN", "starting_structure": "a calculated one from the Alexandria database"}, "ground_state": {"method": "r²SCAN", "program": "our DFT code", "energy_above_hull_meV_per_atom": 30, "magnetic_order": "none"}, "notes_on_the_results": {"notes": ["Within 1.5 eV of the Fermi level the density of states, per eV and atom and averaged over about 0.1 eV, is highest (0.38) at −0.30 eV. Within 1.5 eV of the Fermi level it is lowest (0.30) at +0.55 eV.", "The rest of the states lies in shells that aren't named, such as most elements' outer s, or in no orbital, as between the atoms. At the Fermi level it is so large that the named shells are a poor description. Most metals' empty p shells aren't projected on, so their neighbours' counts and shares take in part of that weight."]}, "run_times": {"this_property": ["Our DFT code, r²SCAN single point with density of states (14 atoms, 7×7×7 k-mesh, 12×12×12 k-mesh for the density of states): 48 s on 16 vCPUs (AMD EPYC)."]}}